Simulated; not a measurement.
{"formula": "CaNi4SbAs2", "space_group": "P4/mmm", "property": "Bader charges", "method": {"name": "r²SCAN, with Bader's analysis of the density", "program": "our DFT code", "known_error": "In our tests on over 100 crystals, our DFT code's and VASP's mean charges of an element differed by 0.01 e in the median, and by about 0.3 e at most, in perchlorates, where our DFT code's match a calculation with all the electrons."}, "notes": ["A Bader charge is not an oxidation state: in a salt it's usually smaller, and in an alloy it also counts how the atoms share the space.", "Our own script averages the atoms' charges, and gives any maximum of the density on a bond between two like atoms of a non-metal or metalloid to those atoms.", "Electrons between the atoms, as in an electride, count as an atom's unless the density has a maximum there.", "The values leave out spin–orbit coupling."], "structure": {"cell": {"a": 4.096, "c": 7.718}, "sites": [["Ca", "1a", 0, 0, 0], ["Ni", "4i", 0, 0.5, 0.3099], ["Sb", "1b", 0, 0, 0.5], ["As", "2h", 0.5, 0.5, 0.1686]], "relaxed_in": "r²SCAN", "starting_structure": "a calculated one from the Alexandria database"}, "values": {"mean_charges_e": {"Ca": 1.42, "Ni": -0.08, "Sb": 0.1, "As": -0.61}, "mean_basin_volumes_Å3": {"Ca": 13.1, "Ni": 13.8, "Sb": 20.0, "As": 20.6}}, "ground_state": {"method": "r²SCAN", "program": "our DFT code", "energy_above_hull_meV_per_atom": 85, "magnetic_order": "none"}, "run_times": {"this_property": ["Our DFT code, r²SCAN single point with Bader charges (8 atoms, 648 k-points): 46 s on 4 vCPUs (Intel Xeon)."]}}